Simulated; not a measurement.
{"formula": "Li4Mn3Cr(PO4)4", "space_group": "Pm", "property": "orbital make-up of the electronic states", "method": {"name": "r²SCAN+U (U = 1.7 eV on Mn and 1 eV on Cr), with Löwdin's projections of the states", "program": "our DFT code", "known_error": "In our tests on eleven compounds of Cr to Ni, VASP's U, which acts on other orbitals than our DFT code's, gave the d states 1 to 9 points more of the valence edge, in one made the lowest empty state another band's, and moved the d states' centre up by up to 0.4 eV and the anion's p down by up to 0.6 in the five where those were compared, while another choice of orbitals often changes a share by 10 to 60% of itself."}, "notes": ["Our DFT code projects the states on free atoms' orbitals, made orthogonal by Löwdin's method, and our own script averages over energy, so counts and shares are approximate.", "A shell's centre is the mean energy of the middle 80% of its filled states, over all its element's atoms, and its marks are the means around their 10% and 90% points. Its count includes its share of the bonds, so a formally empty shell has one too.", "What a shell has below the lowest energy that is counted, as in the 2s bands of N, O and F, is left out, so its count can be short.", "Energies are from the valence-band top, and states are counted down to −12 eV. A shell may have gaps between its marks, so its centre is a mean and needn't be a level. Weight in a distant band can pull a mark far out, and the centre too.", "The U lowers the filled states of the shell that it acts on and raises the empty ones, so these figures depend on its size.", "The shares of the highest filled and the lowest empty state are means over any states that are degenerate with them. Those within 0.3 eV can differ, since a flatter band nearby can outweigh that state.", "The rest of the states lies in shells that aren't named, such as most elements' outer s, or in no orbital, as between the atoms. Most metals' empty p shells aren't projected on, so their neighbours' counts and shares take in part of that weight.", "The remaining notes are on the crystal's structure and ground state.", "In our tests on oxides, the gap in r²SCAN with a U missed measured ones by 0.5 eV on average, and was about as often too wide as too narrow.", "r²SCAN+U can choose the wrong magnetic order, or give one to a crystal that really has none."], "caution": "The crystal's structure or ground state is in some doubt; see the notes after the results.", "structure": {"cell": {"a": 4.724, "b": 6.161, "c": 10.33, "beta": 90.9}, "sites": [["Li", "2c", 0, 0.2471, 0], ["Li", "2c", 0.4851, 0.2469, 0.4949], ["Mn", "1a", 0.0257, 0, 0.7164], ["Mn", "1a", 0.4584, 0, 0.2151], ["Mn", "1b", 0.5226, 0.5, 0.7783], ["Cr", "1b", 0.9358, 0.5, 0.2819], ["P", "1a", 0.5887, 0, 0.9063], ["P", "1a", 0.9013, 0, 0.4066], ["P", "1b", 0.0738, 0.5, 0.5859], ["P", "1b", 0.4009, 0.5, 0.093], ["O", "1a", 0.2242, 0, 0.4056], ["O", "1a", 0.2654, 0, 0.9025], ["O", "1a", 0.7147, 0, 0.0448], ["O", "1a", 0.7769, 0, 0.5439], ["O", "1b", 0.1842, 0.5, 0.4454], ["O", "1b", 0.2866, 0.5, 0.9521], ["O", "1b", 0.7259, 0.5, 0.1023], ["O", "1b", 0.7514, 0.5, 0.591], ["O", "2c", 0.2116, 0.301, 0.6546], ["O", "2c", 0.2703, 0.2981, 0.1586], ["O", "2c", 0.7179, 0.1999, 0.8365], ["O", "2c", 0.7684, 0.198, 0.3354]], "relaxed_in": "r²SCAN+U (U = 1.7 eV on Mn and 1 eV on Cr)", "starting_structure": "a calculated one from the Materials Project"}, "values": {"filled_shells": {"Mn 3d": {"electrons_per_atom": 5.2, "centre_eV": -3.83, "lower_mark_eV": -6.6, "upper_mark_eV": -2.1}, "Cr 3d": {"electrons_per_atom": 4.4, "centre_eV": -1.84, "lower_mark_eV": -6.2, "upper_mark_eV": -0.2}, "P 3p": {"electrons_per_atom": 1.1, "centre_eV": -8.12, "lower_mark_eV": -8.8, "upper_mark_eV": -5.8}, "O 2p": {"electrons_per_atom": 5.1, "centre_eV": -5.87, "lower_mark_eV": -9.0, "upper_mark_eV": -3.5}}, "shares_within_0.3_eV_of_the_valence_band_top_percent": {"Cr 3d": 78, "O 2p": 16, "P 3p": 1, "Mn 3d": 1, "the rest": 6}, "shares_within_0.3_eV_of_the_conduction_band_bottom_percent": {"Cr 3d": 76, "O 2p": 12, "P 3p": 2, "Mn 3d": 2, "the rest": 9}, "shares_of_the_highest_filled_state_percent": {"Cr 3d": 76, "O 2p": 19, "Mn 3d": 1, "the rest": 4}, "shares_of_the_lowest_empty_state_percent": {"Cr 3d": 77, "O 2p": 9, "P 3p": 3, "Mn 3d": 2, "the rest": 10}, "other_spins_edge_below_the_valence_band_top_eV": 1.71, "other_spins_edge_above_the_conduction_band_bottom_eV": 0.66, "top_and_bottom_have_opposite_spins": false}, "ground_state": {"method": "r²SCAN+U", "program": "our DFT code", "energy_above_hull_meV_per_atom": 12, "magnetic_order": "ferrimagnetic", "kind_of_order_is_decided_in_this_method": false}, "notes_on_the_results": {"notes": ["The remaining notes are on the crystal's structure and ground state.", "The magnetic order is undecided, since the lowest states are too close to rank with confidence.", "The electrons with a U may settle in several states, and this is the lowest that a search found in this cell."]}, "run_times": {"this_property": ["Our DFT code, r²SCAN+U single point with density of states (28 atoms, 72 k-points, 648-point k-mesh for the density of states, spin-polarised): 3.1 min on 16 vCPUs (AMD EPYC)."]}}